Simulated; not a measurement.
{"formula": "ZrIn5", "space_group": "P4/mmm", "property": "relaxed structure and formation energy", "method": {"name": "r²SCAN", "program": "dft", "known_error": "On alloys and other crystals with few anions or none in our tests, it missed measured formation enthalpies by 0.05 eV per atom and volumes by 1.5% on average. Its competing phases and elements may have used any of our builds. Put on one zero, their energies agreed within 0.13 meV per atom in nine of ten, but about one magnetic run in fifty ended in another state."}, "notes": ["A learned potential took the relaxation's first steps, and DFT finished it. No distortion of lower symmetry was looked for, except any that an order of spins or orbitals brings, so the crystal may be unstable against one.", "The hull is built from a list of measured and predicted phases of these elements, in the same method. Most of those were relaxed by a learned potential and then loosely by DFT, which in a few left the potential's cell as it was.", "In our tests the cohesive energies of 22 transition metals missed by 0.4 eV per atom on average, and a compound carries its elements' errors in proportion.", "The states at the Fermi level are averaged over about 0.1 eV.", "A label such as In1 counts that element's sites, in the structure's order.", "The formation energy is relative to ω-Zr (lower in r²SCAN than its usual form) and tetragonal In.", "Our list of phases has no other structure of this formula, so none was compared."], "structure": {"cell": {"a": 3.182, "c": 14.799}, "sites": [["Zr", "1a", 0, 0, 0], ["In", "1d", 0.5, 0.5, 0.5], ["In", "2g", 0, 0, 0.3163], ["In", "2h", 0.5, 0.5, 0.1465]], "relaxed_in": "r²SCAN", "before_relaxation": {"source": "a calculated one from the Alexandria database", "space_group": "P4/mmm", "cell": {"a": 3.184, "c": 15.189}, "sites": [["Zr", "1a", 0, 0, 0], ["In", "1d", 0.5, 0.5, 0.5], ["In", "2g", 0, 0, 0.3142], ["In", "2h", 0.5, 0.5, 0.1445]]}}, "values": {"formation_energy_eV_per_atom": -0.091, "energy_above_hull_meV_per_atom": 154, "cohesive_energy_eV_per_atom": 3.04, "band_gap_eV": 0.0, "states_at_fermi_level_per_eV_per_atom": 0.5, "unenhanced_sommerfeld_coefficient_mJ_per_K2_per_mol_of_atoms": 1.17, "density_g_per_cm3": 7.37, "volume_Å3_per_atom": 24.98, "magnetic_order": "none", "dimensions_of_bonding": 3, "is_polar": false, "nearest_neighbours_Å": {"Zr–In": 3.12, "In–In": 3.18}, "neighbours": {"Zr": "8 In at 3.12 Å and 4 Zr at 3.18 Å [cuboctahedron]", "In1": "12 In (4 at 3.18 and 8 at 3.53 Å) [cuboctahedron]", "In2": "12 In (4 at 3.18, 4 at 3.37 and 4 at 3.53 Å) [cuboctahedron]", "In3": "4 Zr at 3.12 Å and 8 In (4 at 3.18 and 4 at 3.37 Å) [cuboctahedron]"}, "lowest_mixture_of_other_formulas": [{"formula": "ZrIn6", "space_group": "P6_3/mmc", "share_of_atoms": 0.778, "formation_energy_eV_per_atom": -0.219, "structure_is_from": "our own calculations"}, {"formula": "ZrIn3", "space_group": "I4/mmm", "share_of_atoms": 0.222, "formation_energy_eV_per_atom": -0.335, "structure_is_from": "the Materials Project"}], "energy_above_that_mixture_meV_per_atom": 154}, "notes_on_the_results": {"notes": ["No lower state came from starting with parallel or opposed spins."]}, "run_times": {"relaxation_and_ground_state": ["The learned potential PET-MAD, first guess at the structure, which DFT may not use (6 atoms): 8 s on 4 vCPUs (AMD EPYC).", "r²SCAN single point, 8 runs: from 8 s (6 atoms, 256 k-points, light settings) to 22 s (12 atoms, 128 k-points, spin-polarised, light settings) on 4 vCPUs (Intel Xeon), summing to 2.1 min.", "r²SCAN relaxation (6 atoms, 288 k-points, 15 steps): 51 s on 4 vCPUs (Intel Xeon).", "r²SCAN relaxation (6 atoms, 576 k-points, 12 steps): 21 s on 16 vCPUs (Intel Xeon).", "r²SCAN single point with band energies (6 atoms, 288 k-points, bands at 162 k-points): 26 s on 4 vCPUs (Intel Xeon).", "Together these used 20 vCPU-minutes."]}}